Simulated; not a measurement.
{"formula": "LaVO4", "space_group": "P2_1/c", "property": "Seebeck coefficient against doping and temperature", "of": {"carriers": "electrons"}, "method": {"name": "Boltzmann equation at a constant relaxation time, on r²SCAN's bands with spin–orbit coupling", "program": "The DFT code and BoltzTraP2 26.3.1"}, "notes": ["BoltzTraP2 interpolated the bands from 93 k-points that symmetry leaves distinct, and misses further points near the edges by about 3 meV.", "Each mass is that of one parabolic band with as many electrons and the same conductivity or Seebeck coefficient.", "The values without an axis are for grains of all orientations side by side. In so low a symmetry the axes are the conductivity's principal ones, which are found anew at each doping and temperature.", "While one sign of carrier conducts, the coefficient depends on how the relaxation time changes with energy, and not on its length. The second set of values has scattering in proportion to the density of states, which in doped crystals missed measurements by more, nearly always falling short, and sometimes had the wrong sign.", "Doping only moves the Fermi level in the static crystal's bands, which is crude at 10²¹ per cm³. Phonon drag and polarons are left out, and whether the crystal can be so doped or so heated isn't calculated.", "The remaining notes are on the crystal's structure and ground state.", "A real form can lie above another if it is made at high pressure or temperature. DFT can also misrank two forms, as r²SCAN puts rutile above anatase, and hcp Co above bcc.", "In our tests on thirteen oxides of pentavalent V, the gap in r²SCAN was from 13% narrower than the measured one to 30% wider, and more often wider."], "caution": "Some of these results are doubtful; see the notes after them.", "values": {"net_doping_per_cm3": [1e+18, 1e+19, 1e+20, 1e+21], "seebeck_coefficient_microvolt_per_K": {"300 K": [-767, -569, -370, -172], "600 K": [-818, -619, -421, -222], "900 K": [-853, -655, -456, -258]}, "seebeck_coefficient_with_scattering_by_density_of_states_microvolt_per_K": {"300 K": [-747, -549, -351, -158], "600 K": [-800, -601, -403, -203], "900 K": [-836, -637, -439, -240]}, "seebeck_coefficient_by_axis_microvolt_per_K": {"best conducting": {"300 K": [-763, -565, -366, -169], "600 K": [-812, -614, -416, -216], "900 K": [-844, -646, -447, -248]}, "second": {"300 K": [-769, -570, -372, -174], "600 K": [-812, -614, -416, -215], "900 K": [-841, -642, -444, -244]}, "third": {"300 K": [-775, -577, -378, -176], "600 K": [-840, -642, -444, -247], "900 K": [-891, -693, -494, -298]}}, "conductivity_over_relaxation_time_1e18_per_ohm_m_s": {"300 K": [0.0041, 0.041, 0.41, 3.7], "600 K": [0.0026, 0.026, 0.26, 2.4], "900 K": [0.0018, 0.018, 0.18, 1.7]}, "conductivity_over_relaxation_time_by_axis_1e18_per_ohm_m_s": {"best conducting": {"300 K": [0.0057, 0.057, 0.56, 5.1], "600 K": [0.0035, 0.035, 0.35, 3.2], "900 K": [0.0023, 0.023, 0.23, 2.2]}, "second": {"300 K": [0.0045, 0.045, 0.45, 4.1], "600 K": [0.0029, 0.029, 0.28, 2.6], "900 K": [0.0019, 0.019, 0.19, 1.8]}, "third": {"300 K": [0.0021, 0.021, 0.21, 2.0], "600 K": [0.0015, 0.015, 0.15, 1.4], "900 K": [0.0012, 0.012, 0.12, 1.2]}}, "fermi_level_above_the_conduction_band_bottom_eV": {"300 K": [-0.18, -0.12, -0.06, 0.01], "600 K": [-0.41, -0.29, -0.17, -0.05], "900 K": [-0.66, -0.48, -0.3, -0.12]}, "conductivity_mass_in_electron_masses": {"300 K": [6.9, 6.9, 6.9, 7.5], "600 K": [11, 11, 11, 12], "900 K": [16, 16, 16, 17]}, "seebeck_mass_in_electron_masses": {"300 K": [8.3, 8.3, 8.3, 7.5], "600 K": [6.2, 6.2, 6.1, 5.8], "900 K": [5.4, 5.4, 5.4, 5.2]}, "highest_power_factor_over_relaxation_time_1e10_W_per_m_K2_s": {"300 K": 11, "600 K": 12, "900 K": 11}, "doping_at_that_power_factor_per_cm3": {"300 K": 9e+20, "600 K": 1e+21, "900 K": 1e+21}, "seebeck_coefficient_at_that_power_factor_microvolt_per_K": {"300 K": -185, "600 K": -222, "900 K": -258}, "gap_of_these_bands_eV": 3.94}, "structure": {"cell": {"a": 6.724, "b": 7.29, "c": 8.4, "beta": 125.73}, "sites": [["La", "4e", 0.1756, 0.1564, 0.2781], ["V", "4e", 0.3138, 0.6649, 0.1988], ["O", "4e", 0.1116, 0.6562, 0.6141], ["O", "4e", 0.1814, 0.0016, 0.7541], ["O", "4e", 0.3424, 0.6054, 0.0181], ["O", "4e", 0.391, 0.2202, 0.1183]], "relaxed_in": "r²SCAN", "starting_structure": "a measured one from the Crystallography Open Database"}, "ground_state": {"method": "r²SCAN", "program": "dft", "energy_above_hull_meV_per_atom": 10, "magnetic_order": "none"}, "notes_on_the_results": {"notes": ["The electrons are so heavy that they may hop rather than move in bands, which the calculation assumes.", "The bands have a gap of 3.94 eV, against a gap of 3.94 eV without spin–orbit coupling. r²SCAN puts empty f bands too low and filled ones too high, so these results would be unreliable if the narrow f bands of La lay near a band edge, which this calculation doesn't tell.", "Within 0.3 eV of their bottom, the conduction bands have minima at the zone-boundary point k = (0.5, 0.5, 0) (one valley), at the zone-boundary point k = (0, 0, 0.5) (one valley, 0.05 eV higher), at the zone-boundary point k = (0, 0.5, 0.5) (one valley, shared by 2 bands, 0.14 eV higher), at a point near k = (0.08, 0.31, 0.23) (4 valleys, 0.21 eV higher) and further off at other points. Here k is in the reciprocal axes of the conventional cell. Valleys with a barrier of under 15 meV between them count as one.", "The highest power factor is sought among the dopings of 10¹⁷ to 10²¹ per cm³ that give the coefficient the carriers' own sign, and leave the Fermi level within 0.5 eV of the gap. At 600 and 900 K it is still rising at one of those limits.", "The remaining notes are on the crystal's structure and ground state.", "The crystal lies 10 meV per atom above another structure of this formula, one from the Materials Project in space group I4_1/amd."], "on_the_method": {"known_error": "In our only tests with gaps over 1 eV in r²SCAN, on three oxides and TiCoSb, whose gaps reach 2.2 eV, it fell short of all 14 measured coefficients, typically by a third."}}, "run_times": {"this_property": ["r²SCAN+SOC single point with band energies, 2 runs (24 atoms, 36 k-points): 40 s (bands at 40 k-points) and 61 s (bands at 93 k-points) on 16 vCPUs (AMD EPYC).", "BoltzTraP2, band interpolation and Boltzmann transport (24 atoms, 28 bands, 93 irreducible k-points): 4 s on 4 vCPUs (AMD EPYC).", "BoltzTraP2, band interpolation and search for valleys (24 atoms, 28 bands, 93 irreducible k-points): 2 s on 4 vCPUs (AMD EPYC).", "Together these used 27 vCPU-minutes."]}}